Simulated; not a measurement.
{"formula": "LiBi2TaS6", "space_group": "R3", "property": "electric field gradients and quadrupole couplings", "method": {"name": "r²SCAN", "program": "dft", "known_error": "In our tests on 74 crystals, 83 quadrupole couplings of various elements lay typically 10% from the measured ones, and within 25% four times in five, though small ones can be far off."}, "notes": ["The gradients are for atoms at rest. Vzz is the tensor's principal value of largest size. A coupling is the size of eQVzz/h, for the isotope's tabulated quadrupole moment Q (Stone, IAEA, INDC(NDS)-0833, 2021, and for Bi arXiv:2503.19488). A site's number counts its element's sites in the structure's order. The gradients are calculated with harder PAW data than usual, which can change the gradients at elements other than Bi by about a tenth.", "Spin–orbit coupling is left out, which can move the gradients at and beside Bi and Ta. In our tests it moved some heavy elements' by next to nothing, and Bi's in Bi₂Se₃ by over half.", "The remaining notes are on the crystal's structure and ground state.", "Without spin–orbit coupling, the gap in r²SCAN of a compound of Pb, Bi or Po can be far wider than the real one, as it is in PbTe and Bi₂Te₃.", "With spin–orbit coupling a gap in r²SCAN is usually too narrow, so it needn't be nearer the real one than the gap without."], "structure": {"cell": {"a": 6.785, "c": 17.608}, "sites": [["Li", "3a", 0, 0, 0], ["Bi", "3a", 0, 0, 0.2165], ["Bi", "3a", 0, 0, 0.7127], ["Ta", "3a", 0, 0, 0.5104], ["S", "9b", 0.0309, 0.6333, 0.2738], ["S", "9b", 0.0687, 0.3388, 0.1106]], "relaxed_in": "r²SCAN", "starting_structure": "a calculated one from the Alexandria database"}, "values": {"sites": {"Li": {"Vzz_1e21_V_per_m2": 0.045, "asymmetry": 0.0, "isotope": "7Li", "quadrupole_coupling_size_MHz": 0.044, "highest_NQR_line_MHz": 0.022}, "Bi1": {"Vzz_1e21_V_per_m2": 0.113, "asymmetry": 0.0, "Vzz_axis": "along c", "isotope": "209Bi", "quadrupole_coupling_size_MHz": 1.15, "highest_NQR_line_MHz": 0.191}, "Bi2": {"Vzz_1e21_V_per_m2": -9.47, "asymmetry": 0.0, "Vzz_axis": "along c", "isotope": "209Bi", "quadrupole_coupling_size_MHz": 96.7, "highest_NQR_line_MHz": 16.1}, "Ta": {"Vzz_1e21_V_per_m2": 5.79, "asymmetry": 0.0, "isotope": "181Ta", "quadrupole_coupling_size_MHz": 444, "highest_NQR_line_MHz": 95.1}, "S1": {"Vzz_1e21_V_per_m2": 7.06, "asymmetry": 0.34, "isotope": "33S", "quadrupole_coupling_size_MHz": 11.9, "highest_NQR_line_MHz": 6.04}, "S2": {"Vzz_1e21_V_per_m2": 4.21, "asymmetry": 0.69, "isotope": "33S", "quadrupole_coupling_size_MHz": 7.06, "highest_NQR_line_MHz": 3.8}}}, "ground_state": {"method": "r²SCAN", "program": "dft", "energy_above_hull_meV_per_atom": 29, "magnetic_order": "none"}, "notes_on_the_results": {"notes": ["By Löwdin's projections, Bi1's p orbital along the axis of Vzz holds 0.70 electrons, and the two across it 0.70 each on average; Bi2's p orbital along the axis of Vzz holds 0.72 electrons, and the two across it 0.70 each on average. These counts move charge from anions to cations, so they compare only between sites with like neighbours, and to about 0.03 electron. In our tests an imbalance of under 0.2 electron followed the gradient poorly."]}, "run_times": {"this_property": ["r²SCAN single point with electric field gradients (10 atoms, 196 k-points, 800 eV cutoff): 69 s on 4 vCPUs (Intel Xeon).", "r²SCAN single point (10 atoms, 196 k-points): 32 s on 4 vCPUs (Intel Xeon).", "Together these used 6.7 vCPU-minutes."]}}